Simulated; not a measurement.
{"formula": "C12H14N4O6", "space_group": "P-1", "property": "effective masses", "method": {"name": "r²SCAN+rVV10 without spin–orbit coupling or phonons, as the bare bands' conductivity masses, averaged over each edge's carriers at 300 K", "program": "The DFT code and BoltzTraP2 26.3.1"}, "notes": ["A carrier's mass is the harmonic mean over directions.", "The distance to the next band is the least at one k-point, among the states within 0.1 eV of the edge.", "A density-of-states mass gives the effective density of states at 300 K, and can lie under the conductivity mass where a band isn't parabolic.", "Values are capped at 50 mₑ. A heavier mass is only rough, and the interpolation's noise can make it far too light.", "Coordinates of k are in the reciprocal axes of the conventional cell.", "The remaining notes are on the crystal's structure and ground state.", "In a crystal of molecules, the gap in r²SCAN+rVV10 was typically 35 to 45% narrower than by G₀W₀ in our tests."], "structure": {"cell": {"a": 7.616, "b": 7.906, "c": 11.952, "alpha": 78.5, "beta": 77.62, "gamma": 70.61}, "sites": [["C", "2i", 0.0212, 0.3926, 0.3031], ["C", "2i", 0.0261, 0.7366, 0.492], ["C", "2i", 0.0776, 0.2608, 0.3984], ["C", "2i", 0.1335, 0.7287, 0.9373], ["C", "2i", 0.1421, 0.8307, 0.8182], ["C", "2i", 0.2152, 0.0299, 0.516], ["C", "2i", 0.2184, 0.3244, 0.7521], ["C", "2i", 0.2297, 0.7289, 0.0181], ["C", "2i", 0.2531, 0.4628, 0.5524], ["C", "2i", 0.2945, 0.6063, 0.3491], ["C", "2i", 0.3457, 0.8492, 0.0055], ["C", "2i", 0.3861, 0.0532, 0.313], ["H", "2i", 0.017, 0.0359, 0.7184], ["H", "2i", 0.0485, 0.6375, 0.9522], ["H", "2i", 0.1156, 0.3409, 0.8306], ["H", "2i", 0.1985, 0.6301, 0.2881], ["H", "2i", 0.2253, 0.6353, 0.0975], ["H", "2i", 0.2389, 0.1944, 0.7261], ["H", "2i", 0.3171, 0.9068, 0.5473], ["H", "2i", 0.3307, 0.0317, 0.2421], ["H", "2i", 0.3511, 0.3322, 0.7674], ["H", "2i", 0.359, 0.7147, 0.3306], ["H", "2i", 0.4039, 0.4773, 0.3421], ["H", "2i", 0.4563, 0.1572, 0.2823], ["H", "2i", 0.4841, 0.9284, 0.3475], ["H", "2i", 0.4762, 0.1038, 0.9217], ["O", "2i", 0.0007, 0.9796, 0.8036], ["O", "2i", 0.1024, 0.3951, 0.2024], ["O", "2i", 0.2662, 0.7684, 0.7408], ["O", "2i", 0.3495, 0.9738, 0.9252], ["O", "2i", 0.3962, 0.3364, 0.5333], ["O", "2i", 0.4464, 0.8105, 0.0894], ["N", "2i", 0.0583, 0.1196, 0.5815], ["N", "2i", 0.1448, 0.4704, 0.6626], ["N", "2i", 0.1895, 0.6025, 0.4663], ["N", "2i", 0.232, 0.1095, 0.4061]], "relaxed_in": "r²SCAN+rVV10", "starting_structure": "a measured one from the Crystallography Open Database"}, "values": {"electron_mass_mₑ": 5.6, "electron_masses_by_direction_mₑ": {"at 7° from [110]": 2.9, "at 4° from [1−10]": 5.5, "normal to the ab plane": "over 50"}, "electron_density_of_states_mass_mₑ": 5.0, "effective_density_of_conduction_states_at_300_K_per_cm3": 2.8e+20, "conduction_bottom_at": "zone-boundary point k = (0.5, 0.5, 0.5)", "distance_to_the_next_conduction_band_eV": 0.15, "hole_mass_mₑ": 5.2, "hole_masses_by_direction_mₑ": {"along b": 1.8, "at 10° from the normal to the bc plane": "over 50", "normal to the ab plane": "over 50"}, "hole_density_of_states_mass_mₑ": 8.1, "effective_density_of_valence_states_at_300_K_per_cm3": 5.8e+20, "valence_top_at": "Γ", "distance_to_the_next_valence_band_eV": 0.45}, "ground_state": {"method": "r²SCAN+rVV10", "program": "dft", "energy_above_hull_meV_per_atom": 200, "magnetic_order": "none"}, "notes_on_the_results": {"notes": ["Electrons, whose edge lies at the zone-boundary point k = (0.5, 0.5, 0.5): 2.87 mₑ at 7° from [110], 5.51 at 4° from [1−10] and 280 normal to the ab plane, with a harmonic mean of 5.63. Their density-of-states mass, with all bands and valleys, is 5.04 mₑ. At the edge's own wavevector, the next band lies 0.35 eV higher. Among the states within 0.1 eV of the edge, that vertical distance falls to about 0.15 eV.", "Holes, whose edge lies at Γ: 1.75 mₑ along b, 250 at 10° from the normal to the bc plane and 1700 normal to the ab plane, with a harmonic mean of 5.21. Their density-of-states mass, with all bands and valleys, is 8.14 mₑ. At the edge's own wavevector, the next band lies 0.63 eV lower. Among the states within 0.1 eV of the edge, that vertical distance falls to about 0.45 eV.", "The remaining notes are on the crystal's structure and ground state.", "Its volume ends 7% smaller than in the measured structure from which it began. The calculation leaves out thermal and zero-point expansion."], "on_the_method": {"known_error": "We have no test on crystals of molecules or on bands as narrow as its electrons' and holes', whose masses depend strongly on the functional, and whose real carriers often hop as small polarons."}}, "run_times": {"this_property": ["r²SCAN+rVV10 single point with band energies, 4 runs (72 atoms, 18 k-points): from 17 s (bands at 51 k-points) to 1.8 min (bands at 320 k-points) on 16 vCPUs, summing to 4.3 min.", "BoltzTraP2, band interpolation and Boltzmann transport (72 atoms, 5 bands, 310 irreducible k-points): 3 s on 4 vCPUs (AMD EPYC).", "Together these used 70 vCPU-minutes."]}}